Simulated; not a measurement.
{"formula": "Ga2(HPO3)3", "space_group": "P6_3/m", "property": "effective masses", "method": {"name": "r²SCAN without spin–orbit coupling or phonons, as the bare bands' conductivity masses, averaged over each edge's carriers at 300 K", "program": "The DFT code and BoltzTraP2 26.3.1", "known_error": "We have no test on bands as narrow as its holes', whose masses depend strongly on the functional, and whose real carriers often hop as small polarons, while in our tests the electrons' masses of 12 semiconductors were 8% off HSE06's."}, "notes": ["A carrier's mass is the harmonic mean over directions.", "The distance to the next band is the least at one k-point, among the states within 0.1 eV of the edge.", "Coordinates of k are in the reciprocal axes of the conventional cell.", "The remaining notes are on the crystal's structure and ground state.", "The gap in r²SCAN is typically 20 to 30% too narrow, by our tests."], "values": {"electron_mass_mₑ": 0.86, "electron_masses_by_direction_mₑ": {"in the ab plane": 0.93, "along c": 0.74}, "electron_density_of_states_mass_mₑ": 0.85, "effective_density_of_conduction_states_at_300_K_per_cm3": 2e+19, "conduction_bottom_at": "Γ", "distance_to_the_next_conduction_band_eV": 0.37, "hole_mass_mₑ": 7.5, "hole_masses_by_direction_mₑ": {"in the ab plane": 35, "along c": 2.9}, "hole_density_of_states_mass_mₑ": 16, "effective_density_of_valence_states_at_300_K_per_cm3": 1.7e+21, "valence_top_at": "near k = (0.11, 0.28, 0)", "distance_to_the_next_valence_band_eV": 0.0}, "structure": {"cell": {"a": 7.942, "c": 7.253}, "sites": [["Ga", "4f", "1/3", "2/3", 0.0504], ["H", "6h", 0.0262, 0.1829, 0.25], ["P", "6h", 0.3568, 0.0475, 0.25], ["O", "6h", 0.1297, 0.5188, 0.25], ["O", "12i", 0.1642, 0.7317, 0.5739]], "relaxed_in": "r²SCAN", "starting_structure": "a measured one from the Crystallography Open Database"}, "ground_state": {"method": "r²SCAN", "program": "dft", "energy_above_hull_meV_per_atom": 0, "magnetic_order": "none"}, "run_times": {"this_property": ["r²SCAN single point with band energies, 5 runs (34 atoms, 36 k-points): from 9 s (bands at 24 k-points) to 30 s (bands at 320 k-points) on 16 vCPUs (AMD EPYC), summing to 96 s.", "r²SCAN single point with band energies (34 atoms, 36 k-points, bands at 1 k-point): 12 s on 4 vCPUs (AMD EPYC).", "BoltzTraP2, band interpolation and Boltzmann transport (34 atoms, 11 bands, 162 irreducible k-points): 4 s on 4 vCPUs (Intel Xeon).", "Together these used 27 vCPU-minutes."]}}